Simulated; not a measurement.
{"formula": "NaBF4", "space_group": "Cmcm", "property": "elastic stiffness", "method": {"name": "r²SCAN, from the stresses under strains of about 1% with the atoms relaxed, at 0 K", "program": "dft", "known_error": "In our tests of r²SCAN on semiconductors and insulators without moments, the bulk modulus was typically 6% from the measured one (167 crystals), and the shear modulus 4%, mostly too high (57)."}, "notes": ["The constants are the independent ones, in Voigt's notation, with x along a and y in the plane of a and b.", "The first three moduli are a polycrystal's, as Hill's means of Reuss's and Voigt's bounds, and they give the sound speeds and the Debye temperature. The hydrostatic bulk modulus is a single crystal's, in the limit of zero pressure. The minimum conductivity is Cahill's estimate of what vibrations alone would carry in the same solid fully disordered, at high temperature, and isn't the crystal's.", "An elastically stable crystal can still have unstable vibrations.", "The remaining notes are on the crystal's structure and ground state.", "The gap of a halide in r²SCAN is typically 25 to 35% too narrow, by our tests."], "caution": "Some of these results are doubtful; see the notes after them.", "values": {"bulk_modulus_GPa": 29.1, "shear_modulus_GPa": 14.3, "young_modulus_GPa": 36.9, "poisson_ratio": 0.29, "elastically_stable": true, "elastic_constants_GPa": {"C11": 63.9, "C12": 16.1, "C13": 4.1, "C22": 53.8, "C23": 14.5, "C33": 75.4, "C44": 17.2, "C55": 3.9, "C66": 14.9}, "density_g_per_cm3": 2.62, "hydrostatic_bulk_modulus_GPa": 29.1, "bulk_modulus_bounds_GPa": [29.1, 29.2], "shear_modulus_bounds_GPa": [10.9, 17.8], "universal_anisotropy_index": 3.2, "bulk_over_shear_modulus": 2.03, "young_moduli_along_x_y_z_GPa": [59.1, 47.3, 71.5], "linear_compressibilities_along_x_y_z_per_TPa": [11.9, 12.3, 10.3], "longitudinal_sound_speed_km_per_s": 4.29, "transverse_sound_speed_km_per_s": 2.34, "mean_sound_speed_km_per_s": 2.61, "debye_temperature_K": 343, "minimum_lattice_thermal_conductivity_W_per_m_K": 0.97}, "measured": ["Measured: density 2.47 g/cm³ (orthorhombic, 293 K).", "Measured: density 2.47 g/cm³ (orthorhombic).", "Measured: density 2.47 g/cm³ (293.15 K)."], "structure": {"cell": {"a": 6.772, "b": 6.082, "c": 6.77}, "sites": [["Na", "4c", 0, 0.1481, 0.25], ["B", "4c", 0, 0.6515, 0.25], ["F", "8f", 0, 0.213, 0.5824], ["F", "8g", 0.1679, 0.5174, 0.25]], "relaxed_in": "r²SCAN", "starting_structure": "a measured one from the Crystallography Open Database"}, "ground_state": {"method": "r²SCAN", "program": "dft", "energy_above_hull_meV_per_atom": 0, "magnetic_order": "none"}, "notes_on_the_results": {"notes": ["The crystal is so anisotropic that its polycrystal's shear modulus, and what follows from that, is only a rough guide."]}, "run_times": {"this_property": ["r²SCAN relaxation in a fixed cell for the elastic constants, 6 runs (12 atoms, 144 k-points): from 6 s (4 steps) to 13 s (5 steps) on 16 vCPUs (AMD EPYC), summing to 55 s.", "r²SCAN relaxation in a fixed cell for the elastic constants (12 atoms, 144 k-points, 2 steps): 9 s on 4 vCPUs (AMD EPYC).", "Together these used 15 vCPU-minutes."]}}